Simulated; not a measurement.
{"fragment": "Hacac", "formula": "C5H8O2", "abbreviations": {"Hacac": "acetylacetone (enol), C5H8O2"}, "face": "MnP-type RhSi(011)", "about": "Part of a network of reactions for the thermal atomic layer deposition of RhSi on itself. The slab was cut from the crystal at rev-vdW-DF2's lattice (a = 5.570, b = 3.107, c = 6.393 Å), and is 7.0 Å thick, with its lowest 50% of atoms held and Si outermost. In rev-vdW-DF2 it had the lowest surface energy of 38 endings of 9 low-index faces that aren't polar, each in its smallest cell, at chemical potentials midway between those of the film's equilibria with its two neighbouring solids. In rev-vdW-DF2's tests of this slab with Cl, CO and an adatom, a finer k-mesh than the energies' moved an energy of adsorption by up to 0.02 eV (1.2%), and more held layers by 0.05 eV (3.8%), where the percentages are of those energies' mean size. The film is taken to be this form of the crystal, though it may grow in another, or be amorphous.", "method": "Plane-wave PAW DFT. rev-vdW-DF2 made the structures and vibrations, from starts that learned potentials proposed, and r²SCAN+rVV10, optB88-vdW and RPBE are single points on those structures. optB88-vdW is close kin to rev-vdW-DF2, so their agreement shows little, and RPBE has no dispersion, so it binds large fragments too weakly. A star marks what is adsorbed. Each fragment is alone in its cell on a clean face, where a film that grows is crowded and rough. Energies are electronic, with no zero-point energy unless they say so. The slab is Rh48Si48, with its lowest 48 atoms held, in a cell of 1.58 nm² by 25 Å, with a dipole correction. Its k-mesh is 2×2 shifted for structures and 2×2 shifted for energies, which are extrapolated from a Gaussian smearing of 0.2 eV. Each energy had a search for lower electronic states. rev-vdW-DF2's also tested for a magnet, and the other methods have spin only where it found one. Free molecules and solids were relaxed in rev-vdW-DF2 too, in cells and meshes of their own, and each method has one cutoff for them and the slab. Atoms count as bonded within 1.22 times the sum of their covalent radii plus 0.1 Å, and hollows of different stacking aren't told apart. Wavenumbers are with the slab held still, so by the reduced mass the stretch of a bond to one of its atoms is too low, by up to about half where that atom is much the lighter.", "search": "The learned potential PET-MAD relaxed 112 starts, which were made by docking it at random sites. It then tried 96 changes to the lowest. Another learned potential relaxed 144 more starts. DFT relaxed 5 of the proposed structures.", "known_errors": ["Against 9 binding energies of H, O and small molecules on Ru, Rh and Ir, derived from measurements, the mean absolute error was 0.33 eV (29% of the mean size) in rev-vdW-DF2, 0.49 (43%) in r²SCAN+rVV10, 0.33 (29%) in optB88-vdW and 0.29 (25%) in RPBE. In rev-vdW-DF2, all of them were too strong. RPBE's error is mostly that of NH₃ and two alkanes, which it binds too weakly or not at all. In rev-vdW-DF2, 7 differences between them of over 0.2 eV (0.61 on average) were 25% off, and 100% had the right sign. So rev-vdW-DF2 missed our pass mark (0.2 eV and 25%, with differences under 50% off and 85% right in sign). Trends between faces are barely tested. No measured case had a halogen, a precursor or a large ligand, or was on Mo or a compound.", "A random 75 early fragments were searched again, about three times as hard and from another seed. In rev-vdW-DF2 that found a state over 0.1 eV lower (3% of a mean formation energy) in 6 of them, by at most 0.8 eV. The larger ones among them had had about 50 to 65 starts on PET-MAD, where later ones have 112."], "first_starts_that_became_something_else_on_PET-MAD": {"CH3CCHC(CH3)O* + OH*": 3}, "adsorption_energy_eV": {"reaction": "Hacac(g) → Hacac*", "rev-vdW-DF2": -1.43, "r²SCAN+rVV10": -1.68, "optB88-vdW": -1.57, "RPBE": -0.14, "range": "1.54 eV, 128% of their mean size (0.25 eV without RPBE)", "signs": "agree"}, "formation_energy_eV": {"reaction": "5 CH4(g) + 2 H2O(g) → Hacac* + 8 H2(g)", "rev-vdW-DF2": 3.87, "r²SCAN+rVV10": 4.34, "optB88-vdW": 3.66, "RPBE": 5.98, "range": "2.32 eV, 52% of their mean size (0.68 eV without RPBE)", "signs": "agree"}, "desorption": {"about": "Whole, by detailed balance with an ideal gas, assuming that every collision sticks with no barrier, on 15 sites a nm². It may react sooner. The adsorbate's atoms vibrate harmonically on a rigid slab, with imaginary modes and those under 50 cm⁻¹ raised to that, which understates the entropy of what is loosely bound.", "°C": [200, 300, 400], "rev-vdW-DF2_zero_point_change_on_adsorbing_eV": 0.01, "free_energy_of_adsorption_at_10_Pa_eV": {"rev-vdW-DF2": [0.01, 0.3, 0.59], "r²SCAN+rVV10": [-0.24, 0.05, 0.33], "optB88-vdW": [-0.13, 0.16, 0.45]}, "log10_rate_constant_per_s": {"rev-vdW-DF2": [4.1, 6.5, 8.2], "r²SCAN+rVV10": [1.3, 4.3, 6.3], "optB88-vdW": [2.6, 5.3, 7.2], "range": [2.8, 2.2, 1.9]}, "unbound_at_this_structure_or_too_weakly_bound_for_a_rate_in": ["RPBE"]}, "in_rev-vdW-DF2": {"bonded": "O to 1 Si; C to 1 Si", "bonds_to_the_slab_Å": {"O6–Si(s)": [1.71], "C9–Si(s)": [1.97]}, "own_bonds_Å": {"C1–C5": 1.49, "C5–O6": 1.39, "C5–C7": 1.36, "C7–C9": 1.51, "C9–C10": 1.52, "C9–O14": 1.43}, "bader_charge_e": -1.29, "bader_charges_e": {"C1": 0.03, "C5": 0.46, "O6": -1.34, "C7": -0.06, "C9": -0.05, "C10": 0.03, "O14": -1.05}, "work_function_eV": {"clean": 4.84, "with_it": 4.83}, "largest_move_of_a_slab_atom_Å": 0.25, "wavenumbers_cm-1": "43 80 91 128 145 193 211 217 235 253 278 356 363 424 474 523 608 652 786 826 874 932 1003 1013 1037 1047 1112 1166 1276 1326 1352 1357 1405 1416 1424 1436 1563 2911 2929 2967 3001 3018 3033 3064 3567", "poses_and_their_eV_above_it_on_the_structures_mesh": [["O to 1 Si; C to 1 Si", 0.0], ["O to 1 Si; C to 1 Si", 0.04], ["O to 1 Si; C to 1 Si", 0.09], ["C to 1 Rh; O to 1 Si; C to 1 Si", 0.11]], "structure_Å": "C1 0.00 0.00 2.68; H2 0.21 0.58 3.59; H3 0.17 -1.06 2.88; H4 0.71 0.34 1.90; C5 -1.41 0.26 2.25; O6 -1.62 1.59 1.89; C7 -2.41 -0.65 2.33; H8 -2.11 -1.66 2.62; C9 -3.90 -0.44 2.19; C10 -4.69 -1.44 3.01; H11 -4.43 -2.48 2.73; H12 -5.77 -1.30 2.85; H13 -4.47 -1.30 4.08; O14 -4.35 0.85 2.57; H15 -3.74 1.52 2.19; Si(s) -1.69 1.85 0.20; Si(s) -4.13 -0.72 0.25"}, "run_times": ["a search for a fragment's poses with the learned potential PET-MAD (111 atoms): 935 s on 16 vCPUs (AMD EPYC).", "relaxations with a learned potential, and not DFT (111 atoms): 28 s on one shared H100.", "rev-vdW-DF2 relaxation of a slab, 6 runs (96 to 111 atoms): 34 to 301 s each on 16 vCPUs (AMD EPYC).", "rev-vdW-DF2 single point on a slab, with a search for lower electronic states, 3 runs (96 to 111 atoms): 30 to 308 s each on 16 vCPUs (AMD EPYC).", "r²SCAN+rVV10 single point on a slab, with a search for lower electronic states, 2 runs (96 to 111 atoms): 135 to 138 s each on 16 vCPUs (AMD EPYC).", "optB88-vdW single point on a slab, with a search for lower electronic states, 2 runs (96 to 111 atoms): 26 to 57 s each on 16 vCPUs (AMD EPYC).", "RPBE single point on a slab, with a search for lower electronic states, 2 runs (96 to 111 atoms): 19 to 30 s each on 16 vCPUs (AMD EPYC).", "rev-vdW-DF2 force constants of an adsorbate by finite differences in the DFT code, 3 runs (111 atoms): 645 to 919 s each on 16 vCPUs (AMD EPYC)."]}